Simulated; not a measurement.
{"formula": "HfS2", "space_group": "P-3m1", "property": "band gap's change with temperature", "method": {"name": "the non-adiabatic theory of Allen, Heine and Cardona, with r²SCAN's electrons and harmonic phonons from displaced atoms in a supercell", "program": "VASP 6.6.1, with our DFT code for the Born charges, the electronic permittivity and the expansion's effect on the gap; UPET 0.3.1 for the learned potentials; phonopy 4.13.0 to test the phonons; and our own scripts for the force constants, the longest polar waves, Fröhlich's estimate and the expansion", "known_error": "In our tests on tetrahedral group IV, III–V and II–VI semiconductors, 12 slopes near 300 K were typically 12% off measurement, mostly too gentle, and 15 zero-point shifts 40% off (most against the values in Miglio et al., arXiv:2011.12765), mostly too large in size, but other crystals may err far more: in LiH the method missed nearly all of the gap's measured fall from 0 to 300 K."}, "notes": ["Each shift, and each change of the cell, is from the static crystal, whose atoms are at rest. A band edge's shift is positive upward in energy. The edges' wave vectors are the ground state's, and a real or warm crystal may order its valleys otherwise. Excitons, spin–orbit coupling and the phonons' anharmonicity are left out.", "The thermal expansion is by the quasi-harmonic approximation to first order, in the learned potential PET-OMAD, on a structure that the potential relaxed and DFT didn't. Its strains are put on the cell that is given, and DFT gives their effect on the gap.", "That expansion may be far off, as the learned potential that gives it has no dispersion, which layers, chains and molecules need.", "The phonons were calculated in one supercell, of 54 atoms and with one wave vector for its electrons, and interpolated to a mesh of 32×32×20, with a correction for longer polar waves.", "A broadening of the levels by 20 meV leaves the polar phonons' part of the slope unsure by about 20%, and usually too steep.", "With Hf, spin–orbit coupling can change an edge and its shift.", "The vibrations are calculated without rVV10, in the cell that was relaxed with it.", "In our tests on layered HfS₂ and MoSe₂, the gap's fall from 0 to 300 K at a fixed lattice was a fifth and a half of the measured one (PMC9502516 and PMC8978178), and the expansion made both misses larger.", "Fröhlich's binding, αħω, is what the field of the polar phonons alone would give a carrier at its band edge, and is only for comparison. Its mass is the square of the mean of √m over directions and over the edge's bands, a polar phonon's energy from the edge.", "A band edge's k is in the reciprocal vectors of the cell that is given.", "The remaining notes are on the crystal's structure and ground state.", "The gap in r²SCAN+rVV10 is typically 20 to 30% too narrow, by our tests."], "caution": "Some of these results are doubtful; see the notes after them.", "structure": {"cell": {"a": 3.63, "c": 5.879}, "sites": [["Hf", "1a", 0, 0, 0], ["S", "2d", "1/3", "2/3", 0.2446]], "relaxed_in": "r²SCAN+rVV10", "starting_structure": "a calculated one from the Materials Project"}, "values": {"slope_at_300_K_meV_per_K": null, "zero_point_shift_meV": null, "shift_at_300_K_meV": null, "change_from_0_to_300_K_meV": null, "band_gap_at_300_K_in_r²SCAN+rVV10_eV": null, "by_vibrations_at_a_fixed_lattice": {"slope_at_300_K_meV_per_K": -0.21, "zero_point_shift_meV": -118, "shift_at_300_K_meV": -146}, "valence_edge_at_a_fixed_lattice": {"at": "a point near k = (0.07, 0.02, 0)", "slope_at_300_K_meV_per_K": 0.09, "zero_point_shift_meV": 67, "shift_at_300_K_meV": 79}, "conduction_edge_at_a_fixed_lattice": {"at": "L", "slope_at_300_K_meV_per_K": -0.12, "zero_point_shift_meV": -51, "shift_at_300_K_meV": -68}, "frohlich_coupling": {"hole": 1.8, "electron": 1.5}, "frohlich_binding_meV": {"hole": 67, "electron": 54}, "frohlich_mass_m_e": {"hole": 1.2, "electron": 0.83}, "mean_electronic_permittivity": 7.5, "mean_static_permittivity": 24.1, "mean_polar_phonon_meV": 36, "mean_phonon_meV": 27, "rms_displacement_along_one_axis_pm": {"S": {"0 K": 4.8, "300 K": 9.2}, "Hf": {"0 K": 3.5, "300 K": 9.7}}}, "measured": ["Measured: electronic permittivity 6.3 (in the basal plane, FTIR micro-reflectance).", "Measured: electronic permittivity 6.2 (in the basal plane).", "Measured: static permittivity 23.1 (CdI2 type, in the basal plane, 298 K, infrared reflectance).", "Measured: static permittivity 23.1 (in the basal plane, infrared reflectivity).", "Measured: static permittivity 20.5 (CdI2 type, in the basal plane, 298 K, infrared reflectance)."], "ground_state": {"method": "r²SCAN+rVV10", "program": "our DFT code", "energy_above_hull_meV_per_atom": 0, "band_gap_eV": 1.33, "band_gap_with_spin_orbit_eV": 1.32, "magnetic_order": "none"}, "notes_on_the_results": {"notes": ["The expansion changes the volume by +0.41% at 0 K and +1.44% at 300 K, by which temperature it has changed a by +0.16% and c by +1.12%.", "That would move the gap by +17 meV at 0 K and +63 meV at 300 K, with a slope of +0.185 meV/K.", "With that expansion the gap's shifts at 0 and 300 K would be −101 and −84 meV, with a slope of −0.029 meV/K. Those totals are too unsure to be among the values, and the shifts at a fixed lattice aren't those of a real crystal.", "Halving that mesh moves the shifts at 0 and 300 K by 8 and 4 meV, and the slope by 0.07 meV/K, so they are rough.", "The valence edge's shift was taken 0.05 Å⁻¹ from it, at the nearest point that the sums' meshes hold, which makes it less sure.", "In VASP's runs for the vibrations, the gap between the wave vectors of the ground state's edges is 1.36 eV before any shift.", "The modes that slide and bend the layers are therefore rough, and so is the slope, which they feed.", "The remaining notes are on the crystal's structure and ground state.", "Only estimates put some other structures of this formula higher, so one may still be lower. They rest on stored DFT results in our DFT code's r²SCAN, shifted by a fit to the scale of our DFT code's r²SCAN+rVV10. Only the shift depends on structures that a learned potential relaxed."]}, "run_times": {"this_property": ["Our DFT code, r²SCAN single point (3 atoms, 288 k-points): 2 s on 4 vCPUs (AMD EPYC).", "Our DFT code, r²SCAN DFPT permittivity and Born charges with their ground state (3 atoms, 288 k-points, 288-point k-mesh for the field's response in a reduced basis): 1.7 min on 4 vCPUs (AMD EPYC).", "The learned potential PET-OMAD, relaxation, and quasi-harmonic phonons in supercells (3-atom unit cell): 47 s on 4 vCPUs (AMD EPYC).", "Our DFT code, r²SCAN+rVV10 single point, 4 runs (3 atoms, 700 k-points): 4 to 12 s each on 4 vCPUs, summing to 24 s.", "Our DFT code, r²SCAN+rVV10 single point with band energies, 8 runs (3 atoms, 196 k-points): from 3 s (bands at 12 k-points) to 11 s (bands at 67 k-points) on 4 vCPUs, summing to 38 s."]}}